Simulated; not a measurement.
{"formula": "Au2ZrSn", "space_group": "I4/mmm", "property": "Mössbauer parameters", "of": {"nucleus": "119Sn"}, "method": {"name": "r²SCAN", "program": "dft", "known_error": "In our tests its isomer shifts missed 27 measured ones by 0.12 mm/s on average, and its splittings were typically a quarter off, and too large for tin(II)."}, "notes": ["The parameters are for atoms at rest. Velocities are for the γ ray of 23.87 keV. The splitting has the sign of eQVzz, for the excited level's tabulated quadrupole moment Q of −132 mb (Stone, IAEA, INDC(NDS)-0833, 2021).", "The isomer shift is against CaSnO₃ or SnO₂, from the density at the nucleus by a straight line that is fitted to the measured shifts of 27 sites. How well it ranks similar crystals hasn't been tested.", "Spin–orbit coupling is left out, which can move the gradients at and beside Au and Sn. In our tests it moved some heavy elements' by next to nothing, and Bi's in Bi₂Se₃ by over half."], "values": {"sites": {"Sn": {"isomer_shift_mm_per_s": 2.04, "quadrupole_splitting_mm_per_s": -2.18, "Vzz_1e21_V_per_m2": 26.3, "asymmetry": 0, "Vzz_axis": "along c"}}}, "structure": {"cell": {"a": 4.296, "c": 8.577}, "sites": [["Au", "4d", 0, 0.5, 0.25], ["Zr", "2a", 0, 0, 0], ["Sn", "2b", 0, 0, 0.5]], "relaxed_in": "r²SCAN", "starting_structure": "a calculated one from the Alexandria database"}, "ground_state": {"method": "r²SCAN", "program": "dft", "energy_above_hull_meV_per_atom": 97, "magnetic_order": "none"}, "notes_on_the_results": {"notes": ["By Löwdin's projections, Sn's valence shell holds 1.51 s and 3.06 p electrons, of which the p orbital along the axis of Vzz holds 0.87 electrons, and the two across it 1.09 each on average. These counts move charge from anions to cations, so they compare only between sites with like neighbours, and to about 0.03 electron. In our tests such counts followed large changes of a gradient, but not always those of about 10%. In a few test crystals an s electron was worth about +3.6 mm/s of shift, and a p electron −0.4."]}, "run_times": {"this_property": ["r²SCAN single point with electric field gradients (4 atoms, 16,000 k-points): 13 s on 16 vCPUs (AMD EPYC).", "r²SCAN single point with electric field gradients (4 atoms, 5,488 k-points): 27 s on 4 vCPUs (Intel Xeon).", "r²SCAN single point (4 atoms, 3,200 k-points): 31 s on 4 vCPUs (Intel Xeon).", "Together these used 7.3 vCPU-minutes."]}}